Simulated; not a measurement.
{"formula": "Pt5Cu3", "space_group": "R-3m", "property": "electric field gradients and quadrupole couplings", "method": {"name": "r²SCAN", "program": "our DFT code", "known_error": "In our tests on 74 crystals, 83 quadrupole couplings of various elements lay typically 10% from the measured ones, and within 25% four times in five, though small ones can be far off."}, "notes": ["The gradients are for atoms at rest. Vzz is the tensor's principal value of largest size. A coupling is the size of eQVzz/h, for the isotope's tabulated quadrupole moment Q (Stone, IAEA, INDC(NDS)-0833, 2021). A site's number counts its element's sites in the structure's order. The gradients are calculated with harder PAW data than usual, which can change the gradients at elements other than Pt by about a tenth.", "Spin–orbit coupling is left out, which can move the gradients at and beside Pt. In our tests it moved some heavy elements' by next to nothing, and Bi's in Bi₂Se₃ by over half."], "caution": "Some of these results are doubtful; see the notes after them.", "values": {"sites": {"Cu": {"Vzz_1e21_V_per_m2": 1.97, "asymmetry": 0.42, "isotope": "63Cu", "quadrupole_coupling_size_MHz": 10.5, "highest_NQR_line_MHz": 5.4}}}, "structure": {"cell": {"a": 5.436, "c": 13.194}, "sites": [["Pt", "3a", 0, 0, 0], ["Pt", "3b", 0, 0, 0.5], ["Pt", "9d", 0.5, 0, 0.5], ["Cu", "9e", 0.5, 0, 0]], "relaxed_in": "r²SCAN", "starting_structure": "a calculated one from the Alexandria database"}, "ground_state": {"method": "r²SCAN", "program": "our DFT code", "energy_above_hull_meV_per_atom": 2, "magnetic_order": "none"}, "notes_on_the_results": {"notes": ["At Pt1, a coarser mesh of k-points changes the gradient by 9%.", "At Pt2, a coarser mesh of k-points changes the gradient by 24%.", "At Pt3, a coarser mesh of k-points changes the gradient by 15%.", "By Löwdin's projections, Pt1's d orbitals hold 9.09 electrons, and dxy + dx²−y² − (dxz + dyz)/2 − dz² is +0.18, with z along the axis of Vzz; Pt2's d orbitals hold 9.11 electrons, and dxy + dx²−y² − (dxz + dyz)/2 − dz² is −0.29, with z along the axis of Vzz; Pt3's d orbitals hold 8.98 electrons, and dxy + dx²−y² − (dxz + dyz)/2 − dz² is −0.10, with z along the axis of Vzz. These counts move charge from anions to cations, so they compare only between sites with like neighbours, and to about 0.03 electron. A positive imbalance makes Vzz more positive, but uneven p orbitals, which aren't counted, often outweigh it.", "The gradient at Pt1, Pt2 and Pt3 is what is left of large parts that cancel. In our repeats of gradients over 0.3 × 10²¹ V/m² that passed our other checks, our DFT code's and VASP's sizes differed by over a quarter at 3 of 36 sites of Pd and 12 of 55 of Pt.", "At Cu, a coarser mesh of k-points may change the gradient by up to a quarter, or by 0.04 × 10²¹ V/m² where it is small."]}, "run_times": {"this_property": ["Our DFT code, r²SCAN single point with electric field gradients (8 atoms, 15×15×15 k-mesh, 800 eV cutoff): 34 s on 16 vCPUs (AMD EPYC).", "Our DFT code, r²SCAN single point with electric field gradients (8 atoms, 12×12×12 k-mesh, 800 eV cutoff): 83 s on 4 vCPUs (AMD EPYC).", "Our DFT code, r²SCAN single point (8 atoms, 9×9×9 k-mesh): 27 s on 4 vCPUs (AMD EPYC).", "Together these used 16 vCPU-minutes."]}}